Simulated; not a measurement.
{"formula": "MnThBr", "space_group": "P-3m1", "property": "effective masses", "method": {"name": "r²SCAN+rVV10 without spin–orbit coupling or phonons, as the bare bands' conductivity masses, averaged over each edge's carriers at 300 K", "program": "The DFT code and BoltzTraP2 26.3.1", "known_error": "Our tests don't cover masses that fail their checks, or that are from a gap under 0.1 eV."}, "notes": ["Values are capped at 50 mₑ. A heavier mass is only rough, and the interpolation's noise can make it far too light.", "In reality an actinide's 5f bands are much changed by spin–orbit coupling and by correlation, which are left out, so the figures for any edge that is made of them are only a rough guide.", "The remaining notes are on the crystal's structure and ground state.", "Without a U, the gap in r²SCAN+rVV10 of a compound with moments on an open d shell can be several times too narrow.", "r²SCAN+rVV10 can choose the wrong magnetic order, or give one to a crystal that really has none."], "caution": "Some of these results are doubtful; see the notes after them.", "values": {"electron_mass_mₑ": null, "hole_mass_mₑ": null}, "structure": {"cell": {"a": 4.183, "c": 10.952}, "sites": [["Mn", "2d", "1/3", "2/3", 0.0127], ["Th", "2c", 0, 0, 0.1809], ["Br", "2d", "1/3", "2/3", 0.6379]], "relaxed_in": "r²SCAN+rVV10", "starting_structure": "a calculated one from the Alexandria database"}, "ground_state": {"method": "r²SCAN+rVV10", "program": "dft", "energy_above_hull_meV_per_atom": 29, "magnetic_order": "antiferromagnetic"}, "notes_on_the_results": {"notes": ["Carrier masses, by BoltzTraP2 on the DFT code's bands in r²SCAN+rVV10 without spin–orbit coupling, whose gap is 0.09 eV. They are averaged over the carriers in all of a band edge's valleys at 300 K, with one relaxation time. Below, k is in the reciprocal axes of the conventional cell. The figures in these notes are only a guide, and aren't given as values.", "Electrons, whose edge lies at a point near k = (0.35, 0, 0.49): 1.93 mₑ in the ab plane and 92 along c, with a harmonic mean of 2.87. Their density-of-states mass, with all bands and valleys, is 10.8 mₑ. At the edge's own wavevector, the next band of its spin lies 0.52 eV higher. Among the states within 0.1 eV of the edge, that vertical distance falls to zero.", "Holes, whose edge lies at L: 0.45 mₑ in the ab plane and 81 along c, with a harmonic mean of 0.67. Their density-of-states mass, with all bands and valleys, is 2.41 mₑ. At the edge's own wavevector, the next band of its spin lies 0.60 eV lower. Among the states within 0.1 eV of the edge, that vertical distance falls to about 0.50 eV.", "With a gap under 0.1 eV the masses are unsure, since a slight error in the levels could close it, or change a light mass greatly."]}, "run_times": {"this_property": ["r²SCAN+rVV10 single point with band energies, 6 runs (6 atoms, 576 k-points, spin-polarised): from 14 s (bands at 1 k-point) to 61 s (bands at 320 k-points) on 16 vCPUs, summing to 3.8 min.", "BoltzTraP2, band interpolation and Boltzmann transport (6 atoms, 6 bands, 508 irreducible k-points): 12 s on 4 vCPUs (AMD EPYC).", "Together these used 62 vCPU-minutes."]}}